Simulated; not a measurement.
{"property": "formation energy and charge levels of a defect in a 2D semiconductor or insulator", "host": "monolayer WSe₂ (2H)", "formula": "WSe2", "defect": "Ca on a site of W", "symbol": "Ca_W", "series": ["Atoms on a site of W, in monolayer WSe₂, with what is put in changing", "Monolayers with Ca on the site of a cation, with the host changing"], "method": "Plane-wave PAW DFT in our DFT code, on a free-standing monolayer that repeats only in its plane, with no symmetry and no vibrations. r²SCAN+rVV10 made 62 rough relaxations in a cell of 48 sites at one k-point, from different sites, remade bonds, random moves and net spins, and from the lowest neutral shapes among 120 relaxations in the learned potential PET-MAD and in another. r²SCAN+rVV10 relaxed the lowest few at each charge in the main cell of 108 sites at Γ, and HSE06, which has no dispersion here, relaxed the lowest few of those, and each charge's shape at the next. r²SCAN+rVV10 also tried HSE06's lowest. rev-vdW-DF2 relaxed only r²SCAN+rVV10's lowest, or failing that HSE06's. Each of these three functionals has its own lattice, which is held. Forces were brought under 0.025 eV/Å. The charges from −2 to +2 were tried. The screened hybrid is a single point on HSE06's structure. It is r²SCAN with a share of exact exchange that follows the sheet's calculated screening, from 6% at short range to 100% at long range. Spin–orbit coupling is only in the values that name it, which are single points with any moment along the normal. Each listed charge's lowest state in the main cell was tested by our DFT code's search for lower electronic states. A charged cell is corrected to a lone defect by our own form of the dielectric-slab correction (after Komsa and others, Phys. Rev. X 4, 031044), with r²SCAN+rVV10's static polarisabilities and the far atoms' potentials.", "lab_check_and_known_error": "This kind missed its lab check for levels, sites and ionisation energies, and passed it for the type of doping. The levels were measured by tunnelling in Mo and W dichalcogenides on substrates, while these sheets are free, and are themselves uncertain by 0.1 to 0.35 eV. With spin–orbit shifts added, HSE06's one-electron levels missed 21 measured depths by 0.30 eV on average (14% of the gap, against a mark of 10%), mostly by being shallower, and ordered 87% of clearly different pairs rightly. Its charge transition levels missed 12 by 0.29 eV (15%), the screened hybrid's by 0.27 (14%), and both ordered only 55% rightly. HSE06 had the measured type of doping in 24 of 26 cases, and the site, shape or spin in 10 of 14, some of them measured on thicker crystals, and two hosts' ionisation energies missed by 3% on average. Before doubtful measurements were set aside those were 25 of 29, 10 of 15 and, for three hosts, 6%. No formation energy was checked against a measurement. In r²SCAN+rVV10, and mostly in Mo and W dichalcogenides, a cell about twice as large moved formation energies and levels by 0.02 eV on average (under 1% of the mean energy or gap), though a shallow carrier's can move by 0.2. In that functional VASP repeated 49 formation energies to 0.02 eV on average (0.7% of their mean size), and 99 levels to under 0.01 eV (0.3% of the gap). In 59 cases from across this kind, a search with three times the starts found an HSE06 state that was over 0.1 eV lower (4% of a typical gap) at 10 of 195 charges, by up to 0.85 eV, though at none in a Mo or W dichalcogenide.", "definitions": "A defect counts as named while its guests stay near their sites and no other atom leaves its own by most of a bond. Other defects of the same atoms, such as swaps, weren't searched in full. Charge transition levels are thermodynamic, between the lowest shapes and spins found at each charge, and include the weakly screened energy of charging a sheet in vacuum. Of the band gaps, only the screened hybrid's and G₀W₀'s have that energy too, so a level just beyond another method's edge (a negative depth) can be inside a free sheet's gap. The screened hybrid's depths can be a few tenths of an eV too large, as its gap is mostly wider than G₀W₀'s and lacks spin–orbit coupling. A substrate or a dielectric would narrow the gap, and make donors and acceptors shallower. A carrier spreads over the cell if its mean weight on the outer half of the atoms is over 60% of that on all. A charge that is only such a carrier isn't counted, and a method that doesn't hold a charge has no value for its levels. A defect that is positive at mid-gap acts as a donor, and one that is negative as an acceptor, while a neutral one may still be a deep trap. There two charges are given where a level lies within 0.1 eV, and a neutral defect's spread carrier counts as given up. The screening length is 2π times the in-plane polarisability. One-electron levels are Kohn–Sham eigenvalues above that method's valence band, aligned by the far atoms with no charge correction. They're among the ten bands on either side of the last filled one, less those that spread over the cell. Without spin or spin–orbit coupling each holds two electrons. HSE06's solid reservoirs have r²SCAN+rVV10's cells, which are scaled to its own minimum unless they hold layers, chains or molecules. In a limit that is rich in one of the host's elements, the monolayer sets the other's, and no further compound is considered. A method in which the monolayer is unstable against its elements has no such limits. Heights count from the bent sheet, and nearest atoms are in Å from the defect's middle, with z along the normal. Moments are Hirshfeld's. A small v is a vacancy.", "notes": ["Ca_W(0) has another spin within 0.05 eV in HSE06, so its spin is undecided.", "Ca_W(0) ended with other moments in r²SCAN+rVV10 with spin–orbit coupling than it started with.", "Ca_W(-1) has another spin within 0.05 eV in HSE06, so its spin is undecided.", "Ca_W(-1) has opposed moments in HSE06, which favours them, so it may be a broken-symmetry stand-in for the true spin state. Its largest moment is 0.4 μB there, and 0.3 in r²SCAN+rVV10.", "Ca_W(-2) has another spin within 0.05 eV in HSE06, so its spin is undecided.", "Ca_W(-2) has opposed moments in HSE06, which favours them, so it may be a broken-symmetry stand-in for the true spin state. Its largest moment is 0.4 μB there, and 0.0 in r²SCAN+rVV10, where a search found a state only 20 meV lower, probably with moments.", "In r²SCAN+rVV10 the level to the charge +2 lies well inside the valence band, and isn't listed.", "In HSE06 the charge +1 is stable over less than 0.15 eV, which is within the method's error."], "host_values": {"lattice_constants_Å": {"HSE06": [3.287], "r²SCAN+rVV10": [3.299], "rev-vdW-DF2": [3.304]}, "bonds_in_HSE06_Å": {"W–Se": [2.52]}, "band_gap_eV": {"HSE06": 2.08, "screened hybrid": 2.58, "r²SCAN+rVV10": 1.7, "rev-vdW-DF2": 1.6, "r²SCAN+rVV10 with spin–orbit coupling": 1.41, "G₀W₀ from r²SCAN, on HSE06's structure": 2.35}, "valence_band_from_the_vacuum_eV": {"HSE06": -5.47, "screened hybrid": -5.77, "r²SCAN+rVV10": -5.34, "rev-vdW-DF2": -5.31, "r²SCAN+rVV10 with spin–orbit coupling": -5.09}, "static_screening_length_in_r²SCAN+rVV10_Å": 44.1, "formation_energy_eV_per_formula_unit": {"HSE06": -1.94, "r²SCAN+rVV10": -1.62, "rev-vdW-DF2": -1.48}}, "formation_energy_when_neutral_eV": {"from fcc Ca and bcc W": {"HSE06": 2.21, "r²SCAN+rVV10": 1.48, "rev-vdW-DF2": 1.55}, "on the two limits": "They are lower bounds, since a guest's own compounds with the host's elements may form first, which can raise them by several eV.", "W-rich, with Ca from fcc Ca": {"HSE06": 2.21, "r²SCAN+rVV10": 1.48, "rev-vdW-DF2": 1.55}, "Se-rich, with Ca from fcc Ca": {"HSE06": 0.27, "r²SCAN+rVV10": -0.14, "rev-vdW-DF2": 0.07}}, "charge_with_the_Fermi_level_at_mid_gap": {"HSE06": "-1", "screened hybrid": "-1", "r²SCAN+rVV10": "0 or -1", "rev-vdW-DF2": "0 or -1"}, "charges_stable_within_the_gap": {"HSE06": [1, 0, -1, -2], "screened hybrid": [1, 0, -1, -2]}, "charge_transition_levels": [{"transition": "(+1/0)", "from_the_vacuum_eV": {"HSE06": -5.44, "screened hybrid": -5.46, "r²SCAN+rVV10": -5.44, "rev-vdW-DF2": -5.43, "r²SCAN+rVV10 with spin–orbit coupling": -5.36}, "above_the_valence_band_eV": {"HSE06": 0.04, "screened hybrid": 0.31, "r²SCAN+rVV10": -0.09, "rev-vdW-DF2": -0.12, "r²SCAN+rVV10 with spin–orbit coupling": -0.27}, "below_the_conduction_band_eV": {"HSE06": 2.04, "screened hybrid": 2.27, "r²SCAN+rVV10": 1.79, "rev-vdW-DF2": 1.72, "r²SCAN+rVV10 with spin–orbit coupling": 1.69}}, {"transition": "(0/-1)", "from_the_vacuum_eV": {"HSE06": -4.6, "screened hybrid": -4.62, "r²SCAN+rVV10": -4.58, "rev-vdW-DF2": -4.6, "r²SCAN+rVV10 with spin–orbit coupling": -4.5}, "above_the_valence_band_eV": {"HSE06": 0.88, "screened hybrid": 1.15, "r²SCAN+rVV10": 0.76, "rev-vdW-DF2": 0.72, "r²SCAN+rVV10 with spin–orbit coupling": 0.59}, "below_the_conduction_band_eV": {"HSE06": 1.2, "screened hybrid": 1.43, "r²SCAN+rVV10": 0.94, "rev-vdW-DF2": 0.88, "r²SCAN+rVV10 with spin–orbit coupling": 0.83}}, {"transition": "(-1/-2)", "from_the_vacuum_eV": {"HSE06": -3.57, "screened hybrid": -3.6, "r²SCAN+rVV10": -3.62, "rev-vdW-DF2": -3.73, "r²SCAN+rVV10 with spin–orbit coupling": -3.58}, "above_the_valence_band_eV": {"HSE06": 1.91, "screened hybrid": 2.17, "r²SCAN+rVV10": 1.73, "rev-vdW-DF2": 1.58, "r²SCAN+rVV10 with spin–orbit coupling": 1.51}, "below_the_conduction_band_eV": {"HSE06": 0.17, "screened hybrid": 0.41, "r²SCAN+rVV10": -0.03, "rev-vdW-DF2": 0.02, "r²SCAN+rVV10 with spin–orbit coupling": -0.1}}], "agreement_of_the_methods": "HSE06, r²SCAN+rVV10 and rev-vdW-DF2 agree on the sign of the formation energy from the elements, and span 0.73 eV, or 33% of the largest. HSE06, screened hybrid, r²SCAN+rVV10 and rev-vdW-DF2 agree on its charge at mid-gap, though a level lies close to there. From the vacuum, the 4 functionals' (+1/0) levels span 0.03 eV, or 1% of HSE06's gap. From the vacuum, the 4 functionals' (0/-1) levels span 0.04 eV, or 2% of HSE06's gap. From the vacuum, the 4 functionals' (-1/-2) levels span 0.16 eV, or 8% of HSE06's gap.", "states": [{"charge": 1, "method": "HSE06", "net_spin_μB": 1, "structure": "One Ca lies on a site of W, with 6 Se at 2.73 (×4) and 2.76 (×2) Å and 6 W at 3.42 (×2), 3.45 (×2) and 3.48 (×2) Å.", "largest_moments_μB": ["W 0.31", "W 0.31", "W 0.06", "W 0.06"], "Bader_charges_e": ["Ca +1.34"], "one_electron_levels_in_the_gap_eV": {"HSE06": ["0.08: up, filled, 68% on W, 30% on Se", "0.57: up, empty, 64% on W, 32% on Se", "0.80: up, empty, 55% on W, 40% on Se, 5% on Ca", "1.71: up, empty, 72% on W, 27% on Se", "0.61: down, empty, 64% on W, 32% on Se", "0.71: down, empty, 64% on W, 32% on Se, 5% on Ca", "1.08: down, empty, 58% on W, 37% on Se, 5% on Ca", "1.91: down, empty, 69% on W, 31% on Se"], "r²SCAN+rVV10 with spin–orbit coupling": ["0.11: empty", "0.15: empty", "0.27: empty", "0.33: empty", "0.50: empty", "1.13: empty", "1.34: empty"]}, "charge_correction_eV": 0.69, "nearest_atoms": ["Ca 0.00 0.00 0.00", "Se 1.86 -1.06 1.70", "Se 1.86 -1.06 -1.70", "Se -1.86 -1.06 1.70", "Se -1.86 -1.06 -1.70", "Se 0.00 2.18 -1.68", "Se 0.00 2.18 1.69", "W 1.75 -2.94 0.00", "W -1.75 -2.94 0.00", "W 3.44 -0.10 0.00", "W -3.44 -0.10 0.00", "W -1.65 3.07 0.00", "W 1.64 3.07 0.00"]}, {"charge": 0, "method": "HSE06", "net_spin_μB": 2, "structure": "One Ca lies on a site of W, with 6 Se at 2.73 (×2) and 2.75 (×4) Å and 6 W at 3.40 (×2), 3.43 (×2) and 3.47 (×2) Å.", "largest_moments_μB": ["W 0.38", "W 0.38", "W 0.27", "W 0.27", "W 0.11", "W 0.11", "Ca 0.09"], "Bader_charges_e": ["Ca +1.34"], "one_electron_levels_in_the_gap_eV": {"HSE06": ["0.15: up, filled, 67% on W, 30% on Se", "0.20: up, filled, 64% on W, 33% on Se", "0.76: up, empty, 54% on W, 40% on Se, 5% on Ca", "1.71: up, empty, 72% on W, 27% on Se", "0.85: down, empty, 62% on W, 33% on Se", "0.94: down, empty, 65% on W, 30% on Se, 5% on Ca", "1.29: down, empty, 57% on W, 38% on Se, 5% on Ca"], "r²SCAN+rVV10 with spin–orbit coupling": ["0.02 (×2): filled", "0.31 (×2): empty", "0.52 (×2): empty", "1.35 (×2): empty"]}, "nearest_atoms": ["Ca 0.00 0.00 0.00", "Se 1.84 -1.06 1.71", "Se 1.84 -1.06 -1.71", "Se -0.03 2.17 1.69", "Se -1.89 -1.06 1.69", "Se -1.89 -1.06 -1.69", "Se -0.03 2.17 -1.69", "W 1.75 -2.92 0.00", "W 3.40 -0.05 0.00", "W 1.63 3.02 0.00", "W -1.80 -2.92 0.00", "W -1.65 3.05 0.00", "W -3.46 -0.09 0.00"], "next_states_found": [{"higher_by_eV": {"HSE06": 0.01}, "net_spin_μB": 0, "structure": "One Ca lies on a site of W, with 6 Se at 2.72 (×2) and 2.74 (×4) Å and 6 W at 3.40 (×2), 3.43 (×2) and 3.46 (×2) Å. Its moments are opposed (a broken-symmetry state), so this isn't a true gap between multiplets."}]}, {"charge": -1, "method": "HSE06", "net_spin_μB": 1, "structure": "One Ca lies on a site of W, with 6 Se at 2.73 Å and 6 W at 3.42 Å.", "largest_moments_μB": ["W 0.36", "W 0.36", "W 0.34", "W 0.34", "W -0.32", "W -0.32"], "Bader_charges_e": ["Ca +1.33"], "one_electron_levels_in_the_gap_eV": {"HSE06": ["0.26: up, filled, 63% on W, 34% on Se", "0.34: up, filled, 59% on W, 36% on Se", "1.19: up, empty, 59% on W, 35% on Se, 5% on Ca", "1.92: up, empty, 69% on W, 30% on Se", "0.29: down, filled, 61% on W, 35% on Se", "1.11: down, empty, 65% on W, 31% on Se, 5% on Ca", "1.39: down, empty, 57% on W, 37% on Se, 5% on Ca"], "r²SCAN+rVV10 with spin–orbit coupling": ["0.10: filled", "0.24: filled", "0.53: empty", "0.59: empty", "0.75: empty", "1.36: empty"]}, "charge_correction_eV": 0.78, "nearest_atoms": ["Ca 0.00 0.00 0.00", "Se -0.01 2.14 1.70", "Se -1.86 -1.06 1.71", "Se -0.01 2.14 -1.71", "Se -1.86 -1.06 -1.71", "Se 1.85 -1.07 -1.71", "Se 1.85 -1.06 1.71", "W -1.67 2.99 0.00", "W -3.42 -0.05 0.00", "W 1.76 -2.92 0.00", "W 3.41 -0.06 0.00", "W -1.79 -2.91 0.00", "W 1.63 3.00 0.00"], "next_states_found": [{"higher_by_eV": {"HSE06": 0.02}, "net_spin_μB": 3, "structure": "One Ca lies on a site of W, with 6 Se at 2.73 Å and 6 W at 3.42 Å."}]}, {"charge": -2, "method": "HSE06", "net_spin_μB": 0, "structure": "One Ca lies on a site of W, with 6 Se at 2.72 (×4) and 2.74 (×2) Å and 6 W at 3.39 (×2) and 3.42 (×4) Å.", "largest_moments_μB": ["W -0.39", "W 0.39", "W 0.21", "W -0.20", "W -0.16", "W 0.15"], "Bader_charges_e": ["Ca +1.32"], "one_electron_levels_in_the_gap_eV": {"HSE06": ["0.46: up, filled, 59% on W, 37% on Se", "0.62: up, filled, 63% on W, 32% on Se, 5% on Ca", "1.38: up, empty, 57% on W, 38% on Se, 5% on Ca", "0.46: down, filled, 59% on W, 37% on Se", "0.62: down, filled, 63% on W, 32% on Se, 5% on Ca", "1.38: down, empty, 57% on W, 38% on Se, 5% on Ca"], "r²SCAN+rVV10 with spin–orbit coupling": ["0.25 (×2): filled", "0.47 (×2): filled", "0.70 (×2): empty"]}, "charge_correction_eV": 3.05, "nearest_atoms": ["Ca 0.00 0.00 0.00", "Se -1.84 -1.06 -1.70", "Se 1.84 -1.06 -1.71", "Se -1.84 -1.06 1.71", "Se 1.84 -1.06 1.71", "Se 0.00 2.14 1.71", "Se 0.00 2.14 -1.71", "W -1.71 -2.93 0.00", "W 1.71 -2.93 0.00", "W -3.41 -0.09 0.00", "W 3.41 -0.09 0.00", "W 1.64 3.00 0.00", "W -1.65 3.00 0.00"], "next_states_found": [{"higher_by_eV": {"HSE06": 0.04}, "net_spin_μB": 2, "structure": "One Ca lies on a site of W, with 6 Se at 2.72 (×4) and 2.74 (×2) Å and 6 W at 3.40 (×4) and 3.42 (×2) Å."}]}], "run_times": ["r²SCAN+rVV10 single point in our DFT code (48 atoms): 18 s on 4 vCPUs (AMD EPYC).", "r²SCAN+rVV10 rough relaxations of the search, up to eight in turn, in our DFT code, 18 runs (48 atoms): 38 to 951 s each on 4 vCPUs (AMD EPYC 9755).", "relaxations with a learned potential, and not DFT (48 atoms): 6 s on one shared H100.", "relaxations with the learned potential PET-MAD, and not DFT (48 atoms): 74 s on 16 vCPUs (AMD EPYC).", "r²SCAN+rVV10 single point in our DFT code, 6 runs (108 atoms): 36 to 140 s each on 16 vCPUs (AMD EPYC, AMD EPYC 9755).", "r²SCAN+rVV10 relaxation in our DFT code, 9 runs (108 atoms): 108 to 292 s each on 16 vCPUs (AMD EPYC 9755, Intel Xeon 6975P-C).", "HSE06 single point in our DFT code (108 atoms): 14 s on one H200.", "HSE06 relaxation in our DFT code, 10 runs (108 atoms): 13 to 30 s each on one H100.", "HSE06 search for a lower electronic state in our DFT code, 4 runs (108 atoms): 41 to 52 s each on one H100.", "r²SCAN+rVV10 search for a lower electronic state in our DFT code, 5 runs (108 atoms): 409 to 2,893 s each on 16 vCPUs (AMD EPYC 9755).", "screened hybrid single point in our DFT code (108 atoms): 24 s on one H100.", "screened hybrid single point with a search for a lower electronic state in our DFT code, 4 runs (108 atoms): 108 to 131 s each on one H100.", "rev-vdW-DF2 single point in our DFT code (108 atoms): 27 s on 16 vCPUs (AMD EPYC).", "rev-vdW-DF2 relaxation with a search for a lower electronic state in our DFT code, 4 runs (108 atoms): 98 to 494 s each on 16 vCPUs (AMD EPYC 9755, Intel Xeon 6975P-C).", "r²SCAN+rVV10 spin–orbit single point in our DFT code (108 atoms): 14 s on one H100.", "r²SCAN+rVV10 spin–orbit single point with a search for a lower electronic state in our DFT code, 4 runs (108 atoms): 24 to 190 s each on one H100."]}